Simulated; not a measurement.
{"formula": "PbInCl3", "space_group": "R-3", "property": "band gap", "method": {"name": "HSE06, without phonons or spin–orbit coupling, but for the values that name the coupling", "program": "dft", "known_error": "In our tests on 56 compounds of Tl, Pb or Bi, HSE06 without spin–orbit coupling missed the measured gap by 0.5 eV on average, and was usually too wide."}, "notes": ["HSE06's band edges were sought on its k-mesh, at points where the ground state's bands lie at or near their edges, and where its own levels pointed to a narrower gap. So a place that symmetry doesn't fix is usually taken from those bands, and is only rough.", "The change that spin–orbit coupling makes to the gap is from HSE06 made self-consistent with it.", "If this is a halide perovskite, its gap with the coupling is far too narrow: in our tests by 0.5 eV with germanium, and in static cubic cells by 1.1 to 2.1 with tin and 1.5 with lead.", "Coordinates of k are in the reciprocal axes of the conventional cell."], "caution": "The crystal's structure or ground state is in some doubt; see the notes after the results.", "structure": {"cell": {"a": 7.922, "c": 16.548}, "sites": [["Pb", "6c", 0, 0, 0.146], ["In", "6c", 0, 0, 0.3926], ["Cl", "18f", 0.0528, 0.4185, 0.4088]], "relaxed_in": "r²SCAN+rVV10", "starting_structure": "a calculated one from the Alexandria database"}, "values": {"band_gap_eV": 3.01, "gap_type": "indirect", "valence_top_at": "Γ", "conduction_bottom_at": "zone-boundary point k = (0, 0, 1.5)", "least_direct_gap_eV": 3.26, "least_direct_gap_at": "near k = (0.14, 0.06, 1.46)", "band_gap_with_spin_orbit_eV": 2.61, "least_direct_gap_with_spin_orbit_eV": 2.84}, "ground_state": {"method": "r²SCAN+rVV10", "program": "dft", "energy_above_hull_meV_per_atom": 62, "band_gap_eV": 2.51, "band_gap_with_spin_orbit_eV": 2.11, "magnetic_order": "none"}, "notes_on_the_results": {"notes": ["The remaining notes are on the crystal's structure and ground state.", "The crystal's relaxation moved far from the starting structure.", "Another structure of this formula, one from the Materials Project in space group Cmcm, lies 14 meV per atom below the crystal."]}, "run_times": {"this_property": ["HSE06 single point with band energies, 2 runs (10 atoms): 11 s (16 k-points, bands at 2 k-points) and 36 s (50 k-points, bands at 3 k-points) on 16 vCPUs (Intel Xeon).", "HSE06+SOC single point with band energies (10 atoms, 16 k-points, bands at 2 k-points): 3.2 min on 16 vCPUs (Intel Xeon).", "Together these used 64 vCPU-minutes."]}}